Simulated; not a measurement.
{"material": "amorphous SiO₂/largely crystalline HfO₂ with an oxide layer of 75% Zr and 25% Hg", "family": "dipole layers between amorphous silica and largely crystalline hafnia", "design": {"dopant": "Zr", "codopant": "Hg", "share": 25}, "added_cations_1e14_per_cm2": {"Hg": 1.81, "Zr": 5.44}, "method": "Learned potentials made this structure. NEP89 quenched the two films, and PET-MAD relaxed them, and then, with every mass set to 25 u, melted the middle of the stack at 5000 K, held it at 3200 K for 4.5 ps, cooled it to 1400 K in 9 ps and then to 100 K, and relaxed it. r²SCAN at 500 eV (PAW, Γ point, dipole correction) then relaxed it for up to 12 steps, towards 0.12 eV/Å. Atoms tagged 0 stayed where the potentials put them, and those tagged 2 moved as one body. The undoped stacks' and crystalline oxides' values were calculated beforehand in the DFT code, with the same PAW files. A threshold shift is the vacuum step of a blank, which is the same stack with a layer of HfO₂, less this stack's.", "check_against_measurements": "This method missed its check: for six elements, differences between mean shifts were 0.32 V off, where 0.25 was allowed and predicting no change gives 0.44. That supports a large change's direction, and not its size. The other quantities are unchecked. No measured shift was compared for Hg. No measured shift was compared for Zr.", "limits": "There is no silicon channel, gate metal or fixed charge, and the layer was put at the interface by hand. The potentials have no explicit long-range electrostatics. PET-MAD's energies favour large dipoles more than r²SCAN's do, so it probably exaggerates differences between layers. The slab's free faces can set its gap. The melt's height is fixed by an assumed volume for each oxide, which the added thickness mostly repeats.", "note": "This is one small glass. Its step scatters from glass to glass by 0.6 to 1.2 V, depending on the layer, so only the mean of many is a prediction. A state's shares are as the DFT code divides it among the atoms, and another division would give other shares.", "zero_of_the_shifts": "The blank only adds HfO₂ to HfO₂, which should shift nothing, yet its vacuum step lies 0.26 ± 0.05 V from that of the stack with no layer, for an unknown cause. So the zero of these shifts is unsure by about that much, and those from the blank were mostly more negative than the measured ones.", "threshold_shift_of_all_cells_V": {"mean": -0.465, "standard_error": 0.078, "cells": 104, "mean_from_the_stack_with_no_layer": -0.166}, "r2SCAN": {"vacuum_step_hafnia_less_silica_eV": -0.513, "slab_gap_eV": 3.73, "highest_filled_state_shares": {"O": 0.94, "Si": 0.0, "Hf": 0.02, "Zr": 0.03, "Hg": 0.0}, "lowest_empty_state_shares": {"O": 0.53, "Si": 0.07, "Hf": 0.02, "Zr": 0.07, "Hg": 0.31}, "threshold_shift_V": -0.839, "largest_force_left_eV_per_angstrom": 0.084, "dopants": {"Hg": {"effective_coordination_number": 1.98, "oxygen_bond_angstrom": 1.981, "share_of_its_oxygens_on_Si": 0.5, "share_of_its_oxygens_on_Hf": 0.25}, "Zr": {"effective_coordination_number": 4.69, "oxygen_bond_angstrom": 2.042, "share_of_its_oxygens_on_Si": 0.17, "share_of_its_oxygens_on_Hf": 0.57}}, "Si_O_Si_bridges": 46, "oxygens_on_one_Si": 4, "O_O_bonds": 0}, "structure_from_the_learned_potentials": {"cell_angstrom": [10.5, 10.5, 29.0], "elements": "O O O O Si O O Si O Si O Si O O O O O Si Si O O Si Si Si O Si O O O Si O O O Si Si O O O Si O Si O O Si O Si O O Si O O O O O Si O O O O O O Si O Si Si O O O Si O O Si O O Hf O O O O O Hf O Hf Hf O O O Hf Hf O Hf Hf O O Hf Hf O O O O O O O O O Hf O O Hf Hf O O O O O O O Hf O O O Hf Hf Hf O Hf Hf O O O Hf O O O Hf O O O Hf O Hf O Hf O O O O O O Zr Zr O O Zr Zr Hg O O O Zr Hg O O O Zr O", "tags": "1110101011001110101010100111111101010000011100000000000110011100111100011122121222121121222221111111221212212122121121211121112222122112211121221111111111111111111111", "positions_angstrom": [[3.908, 8.657, 12.435], [8.776, 5.906, 9.252], [9.638, 1.813, 12.008], [5.884, 2.443, 5.476], [1.304, 5.935, 10.975], [0.564, 1.267, 5.391], [6.89, 1.835, 11.87], [8.22, 1.629, 8.276], [1.492, 6.493, 9.457], [5.08, 7.698, 11.876], [4.979, 0.571, 7.241], [3.121, 4.092, 7.659], [7.802, 8.238, 9.691], [0.33, 8.786, 9.702], [0.421, 0.577, 16.402], [8.508, 2.124, 5.236], [1.56, 9.144, 14.284], [9.2, 8.319, 5.853], [1.546, 8.042, 8.937], [8.0, 7.351, 5.247], [5.517, 0.941, 9.812], [5.835, 0.018, 8.494], [7.89, 8.074, 11.308], [1.862, 1.843, 8.753], [3.276, 1.653, 5.607], [4.364, 7.927, 8.995], [8.479, 1.931, 9.784], [3.513, 4.791, 9.071], [8.162, 4.007, 11.235], [0.591, 1.289, 11.504], [2.486, 4.83, 11.345], [2.968, 8.67, 9.393], [7.012, 6.582, 7.524], [8.872, 5.373, 10.79], [3.934, 6.487, 6.146], [0.711, 1.492, 9.89], [9.583, 1.3, 7.473], [5.411, 6.386, 5.452], [4.66, 1.943, 6.426], [0.157, 7.94, 5.204], [6.974, 6.236, 5.923], [0.988, 7.372, 11.846], [2.963, 2.371, 9.848], [8.278, 2.402, 11.293], [1.915, 0.639, 7.662], [9.534, 1.0, 5.869], [1.792, 3.168, 7.791], [2.84, 7.321, 5.287], [8.152, 7.243, 8.484], [7.395, 0.229, 8.088], [2.162, 9.77, 5.401], [4.149, 7.168, 7.587], [7.429, 4.682, 5.605], [3.195, 5.057, 6.371], [1.643, 8.293, 5.784], [4.837, 3.326, 11.111], [4.826, 7.151, 10.338], [9.048, 9.944, 5.602], [7.467, 2.858, 7.518], [8.215, 6.537, 11.699], [5.266, 6.361, 12.762], [5.368, 1.732, 11.248], [4.41, 3.12, 7.515], [1.981, 0.748, 6.016], [3.478, 3.848, 10.397], [10.44, 5.1, 11.132], [5.511, 8.992, 8.688], [1.769, 1.765, 12.512], [7.337, 3.072, 5.91], [9.196, 7.953, 7.456], [1.437, 8.235, 7.381], [0.242, 8.762, 11.311], [7.481, 6.011, 20.062], [0.471, 8.701, 19.97], [2.212, 0.548, 23.368], [0.46, 6.946, 23.792], [9.294, 1.353, 18.286], [2.216, 9.795, 21.784], [0.64, 0.721, 19.718], [5.713, 9.802, 21.78], [9.211, 0.549, 23.366], [5.713, 7.275, 21.981], [9.283, 10.31, 19.717], [5.712, 0.552, 23.365], [2.447, 3.749, 18.022], [8.455, 3.926, 17.873], [5.712, 2.025, 21.975], [7.309, 2.147, 18.193], [7.464, 8.389, 22.264], [7.463, 4.506, 23.737], [5.712, 5.801, 23.369], [0.464, 3.134, 22.266], [3.964, 4.506, 23.741], [0.356, 5.948, 19.95], [7.395, 7.531, 18.644], [0.668, 2.204, 17.994], [7.468, 8.74, 20.207], [2.27, 6.543, 18.363], [0.623, 8.246, 16.565], [4.036, 5.931, 19.878], [0.462, 4.504, 23.737], [9.213, 7.27, 21.971], [0.4, 3.432, 19.773], [7.466, 6.949, 23.791], [3.352, 0.326, 14.953], [7.463, 3.138, 22.263], [2.212, 7.267, 21.978], [9.183, 6.164, 14.96], [3.961, 8.387, 22.268], [9.11, 4.807, 19.662], [7.463, 9.756, 23.739], [0.461, 9.754, 23.735], [7.433, 0.737, 19.78], [2.213, 2.017, 21.976], [9.018, 6.45, 18.088], [3.986, 8.682, 20.144], [3.96, 6.947, 23.796], [5.773, 4.839, 19.671], [9.214, 2.02, 21.977], [7.634, 1.31, 16.358], [3.925, 3.437, 20.168], [2.167, 4.916, 19.696], [3.962, 3.138, 22.266], [4.144, 7.456, 18.442], [8.904, 9.128, 18.058], [2.316, 10.124, 19.653], [2.212, 5.798, 23.37], [5.712, 4.553, 21.782], [3.962, 1.697, 23.792], [3.964, 9.756, 23.741], [4.015, 2.286, 18.52], [7.461, 1.699, 23.79], [9.21, 9.798, 21.781], [3.927, 0.786, 19.989], [5.692, 10.161, 19.666], [9.213, 4.547, 21.78], [0.462, 1.696, 23.795], [5.638, 3.524, 18.138], [0.356, 7.359, 18.398], [3.453, 4.049, 15.314], [9.212, 5.8, 23.363], [5.548, 1.024, 18.114], [0.463, 8.384, 22.263], [2.215, 4.546, 21.785], [2.717, 9.07, 17.948], [6.492, 8.566, 11.908], [0.181, 3.21, 16.286], [2.426, 1.116, 17.859], [4.391, 0.951, 12.235], [9.008, 10.417, 16.382], [2.028, 9.93, 16.184], [5.787, 8.801, 18.175], [0.515, 5.554, 17.21], [2.963, 10.289, 13.115], [2.357, 5.403, 16.305], [4.66, 6.638, 14.613], [3.823, 6.899, 16.404], [0.956, 10.156, 11.794], [9.093, 9.153, 14.913], [9.477, 4.785, 16.34], [2.554, 3.051, 13.891], [7.474, 3.42, 20.138], [1.486, 6.172, 14.743], [5.862, 6.297, 18.165], [0.035, 7.67, 14.726], [9.215, 8.888, 11.82]]}, "structure_after_r2SCAN": {"cell_angstrom": [10.5, 10.5, 29.0], "elements": "O O O O Si O O Si O Si O Si O O O O O Si Si O O Si Si Si O Si O O O Si O O O Si Si O O O Si O Si O O Si O Si O O Si O O O O O Si O O O O O O Si O Si Si O O O Si O O Si O O Hf O O O O O Hf O Hf Hf O O O Hf Hf O Hf Hf O O Hf Hf O O O O O O O O O Hf O O Hf Hf O O O O O O O Hf O O O Hf Hf Hf O Hf Hf O O O Hf O O O Hf O O O Hf O Hf O Hf O O O O O O Zr Zr O O Zr Zr Hg O O O Zr Hg O O O Zr O", "tags": "1110101011001110101010100111111101010000011100000000000110011100111100011122121222121121222221111111221212212122121121211121112222122112211121221111111111111111111111", "positions_angstrom": [[3.926, 8.612, 12.408], [8.792, 5.902, 9.234], [9.644, 1.782, 12.012], [5.884, 2.443, 5.476], [1.333, 5.926, 10.958], [0.564, 1.267, 5.391], [6.905, 1.828, 11.863], [8.22, 1.629, 8.276], [1.525, 6.482, 9.438], [5.101, 7.655, 11.87], [4.979, 0.571, 7.241], [3.121, 4.092, 7.659], [7.803, 8.225, 9.698], [0.334, 8.765, 9.688], [0.45, 0.594, 16.345], [8.508, 2.124, 5.236], [1.603, 9.138, 14.231], [9.2, 8.319, 5.853], [1.563, 8.034, 8.935], [8.0, 7.351, 5.247], [5.53, 0.947, 9.8], [5.835, 0.018, 8.494], [7.912, 8.048, 11.314], [1.862, 1.843, 8.753], [3.276, 1.653, 5.607], [4.377, 7.919, 8.998], [8.499, 1.928, 9.778], [3.531, 4.787, 9.064], [8.198, 3.992, 11.225], [0.602, 1.264, 11.51], [2.513, 4.828, 11.336], [2.982, 8.666, 9.397], [7.012, 6.582, 7.524], [8.904, 5.356, 10.768], [3.934, 6.487, 6.146], [0.723, 1.485, 9.895], [9.583, 1.3, 7.473], [5.411, 6.386, 5.452], [4.66, 1.943, 6.426], [0.157, 7.94, 5.204], [6.974, 6.236, 5.923], [1.005, 7.357, 11.822], [2.97, 2.373, 9.84], [8.296, 2.387, 11.29], [1.915, 0.639, 7.662], [9.534, 1.0, 5.869], [1.792, 3.168, 7.791], [2.84, 7.321, 5.287], [8.152, 7.243, 8.484], [7.395, 0.229, 8.088], [2.162, 9.77, 5.401], [4.149, 7.168, 7.587], [7.429, 4.682, 5.605], [3.195, 5.057, 6.371], [1.643, 8.293, 5.784], [4.859, 3.316, 11.09], [4.858, 7.128, 10.32], [9.048, 9.944, 5.602], [7.467, 2.858, 7.518], [8.262, 6.515, 11.689], [5.279, 6.304, 12.732], [5.384, 1.727, 11.24], [4.41, 3.12, 7.515], [1.981, 0.748, 6.016], [3.498, 3.844, 10.392], [10.474, 5.079, 11.086], [5.515, 8.992, 8.683], [1.772, 1.733, 12.526], [7.337, 3.072, 5.91], [9.196, 7.953, 7.456], [1.437, 8.235, 7.381], [0.254, 8.744, 11.296], [7.508, 6.062, 20.009], [0.499, 8.752, 19.902], [2.238, 0.618, 23.308], [0.486, 7.016, 23.732], [9.323, 1.394, 18.216], [2.242, 9.865, 21.724], [0.68, 0.765, 19.636], [5.739, 9.872, 21.72], [9.237, 0.619, 23.306], [5.738, 7.345, 21.921], [9.309, 10.356, 19.65], [5.738, 0.622, 23.305], [2.464, 3.774, 17.972], [8.482, 3.965, 17.792], [5.738, 2.095, 21.915], [7.335, 2.181, 18.125], [7.489, 8.459, 22.204], [7.489, 4.576, 23.677], [5.738, 5.871, 23.309], [0.49, 3.204, 22.206], [3.99, 4.576, 23.681], [0.374, 5.995, 19.907], [7.42, 7.563, 18.597], [0.704, 2.229, 17.935], [7.504, 8.799, 20.142], [2.283, 6.572, 18.304], [0.693, 8.256, 16.526], [4.057, 5.974, 19.821], [0.488, 4.574, 23.677], [9.239, 7.34, 21.911], [0.421, 3.477, 19.71], [7.491, 7.019, 23.731], [3.381, 0.34, 14.901], [7.489, 3.208, 22.203], [2.238, 7.337, 21.918], [9.222, 6.19, 14.904], [3.987, 8.457, 22.208], [9.135, 4.846, 19.595], [7.489, 9.826, 23.679], [0.487, 9.824, 23.675], [7.461, 0.787, 19.711], [2.238, 2.087, 21.916], [9.033, 6.492, 18.028], [4.009, 8.726, 20.084], [3.986, 7.017, 23.736], [5.8, 4.877, 19.612], [9.24, 2.09, 21.917], [7.666, 1.352, 16.293], [3.951, 3.49, 20.104], [2.185, 4.96, 19.645], [3.988, 3.208, 22.206], [4.168, 7.478, 18.391], [8.939, 9.171, 17.991], [2.35, 10.156, 19.596], [2.238, 5.868, 23.31], [5.738, 4.623, 21.722], [3.988, 1.767, 23.732], [3.99, 9.826, 23.681], [4.044, 2.314, 18.469], [7.487, 1.769, 23.73], [9.236, 9.868, 21.721], [3.948, 0.831, 19.93], [5.722, 10.2, 19.606], [9.239, 4.617, 21.72], [0.488, 1.766, 23.735], [5.664, 3.555, 18.084], [0.36, 7.378, 18.356], [3.472, 4.046, 15.279], [9.238, 5.87, 23.304], [5.572, 1.055, 18.057], [0.489, 8.454, 22.203], [2.241, 4.616, 21.725], [2.792, 9.106, 17.883], [6.514, 8.516, 11.925], [0.255, 3.226, 16.188], [2.464, 1.142, 17.776], [4.404, 0.932, 12.202], [9.028, 10.455, 16.313], [2.06, 9.953, 16.153], [5.809, 8.828, 18.127], [0.515, 5.539, 17.199], [2.988, 10.258, 13.088], [2.354, 5.387, 16.285], [4.691, 6.565, 14.591], [3.846, 6.852, 16.364], [0.97, 10.134, 11.766], [9.164, 9.17, 14.852], [9.514, 4.771, 16.25], [2.552, 2.996, 13.922], [7.506, 3.475, 20.067], [1.495, 6.14, 14.709], [5.891, 6.322, 18.112], [0.072, 7.676, 14.698], [9.232, 8.874, 11.81]]}, "run_times": ["melt and quench of 2 cells with the learned potential PET-MAD, 64 runs (166 atoms): 2,075 to 6,027 s each on 4 vCPUs (AMD EPYC, Intel Xeon).", "r²SCAN relaxation, 120 runs (166 atoms): 161 to 1,134 s each on 16 vCPUs (AMD EPYC, Intel Xeon).", "HSE06 single point, 3 runs (166 atoms): 475 to 554 s each on 16 vCPUs (AMD EPYC)."]}